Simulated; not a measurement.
{"formula": "C12H7F4I2NO", "space_group": "P-1", "property": "band gap", "method": {"name": "HSE06, without phonons or spin–orbit coupling, but for the values that name the coupling", "program": "dft", "known_error": "In our tests on crystals of molecules or rare-gas atoms, HSE06's gap was 2 to 4.6 eV narrower than our G₀W₀'s and 3.8 narrower than one measured band gap, though 0.3 above one edge of absorption."}, "notes": ["HSE06's band edges were sought on its k-mesh, at points where the ground state's bands lie at or near their edges, and where its own levels pointed to a narrower gap. So a place that symmetry doesn't fix is usually taken from those bands, and is only rough.", "The change that spin–orbit coupling makes to the gap is from HSE06 made self-consistent with it.", "Coordinates of k are in the reciprocal axes of the conventional cell."], "structure": {"cell": {"a": 7.95, "b": 8.391, "c": 11.321, "alpha": 87, "beta": 78.78, "gamma": 66.72}, "sites": [["C", "2i", 0.0112, 0.3034, 0.086], ["C", "2i", 0.0194, 0.7823, 0.0042], ["C", "2i", 0.1222, 0.1294, 0.9012], ["C", "2i", 0.1234, 0.2615, 0.5265], ["C", "2i", 0.1901, 0.2998, 0.0807], ["C", "2i", 0.1654, 0.0336, 0.3735], ["C", "2i", 0.2021, 0.0781, 0.48], ["C", "2i", 0.238, 0.8636, 0.3325], ["C", "2i", 0.2987, 0.1249, 0.8962], ["C", "2i", 0.3167, 0.9422, 0.5412], ["C", "2i", 0.3309, 0.2099, 0.9855], ["C", "2i", 0.3859, 0.7731, 0.4989], ["H", "2i", -0.0112, 0.336, 0.501], ["H", "2i", 0.1064, 0.2679, 0.6243], ["H", "2i", 0.0771, 0.1323, 0.3215], ["H", "2i", 0.216, 0.3269, 0.4886], ["H", "2i", 0.2157, 0.8212, 0.2506], ["H", "2i", 0.3512, 0.9664, 0.6246], ["H", "2i", 0.4712, 0.661, 0.5432], ["O", "2i", 0.4092, 0.5728, 0.3587], ["N", "2i", 0.3451, 0.7351, 0.3959], ["I", "2i", 0.2244, 0.5697, 0.7804], ["I", "2i", 0.2636, 0.4278, 0.2037], ["F", "2i", 0.0885, 0.0487, 0.8155], ["F", "2i", 0.1867, 0.7842, 0.0033], ["F", "2i", 0.4359, 0.0425, 0.8049], ["F", "2i", 0.5032, 0.2047, 0.9744]], "relaxed_in": "r²SCAN+rVV10", "starting_structure": "a measured one from the Crystallography Open Database"}, "values": {"band_gap_eV": 4.03, "gap_type": "indirect", "valence_top_at": "near k = (0.17, 0.5, −0.17)", "conduction_bottom_at": "zone-boundary point k = (0.5, 0.5, 0)", "least_direct_gap_eV": 4.07, "least_direct_gap_at": "zone-boundary point k = (0.5, 0.5, 0)", "band_gap_with_spin_orbit_eV": 3.91, "least_direct_gap_with_spin_orbit_eV": 4.02}, "ground_state": {"method": "r²SCAN+rVV10", "program": "dft", "energy_above_hull_meV_per_atom": 422, "band_gap_eV": 3.19, "band_gap_with_spin_orbit_eV": 3.12, "magnetic_order": "none"}, "notes_on_the_results": {"notes": ["At their nearest, the two edges' k-points lie 0.29 Å⁻¹ apart."]}, "run_times": {"this_property": ["HSE06 single point with band energies, 2 runs (54 atoms): 25 s (8 k-points, bands at 1 k-point) and 42 s (12 k-points, bands at 7 k-points) on 32 vCPUs (Intel Xeon).", "HSE06+SOC single point with band energies (54 atoms, 8 k-points, bands at 1 k-point): 3.5 min on 32 vCPUs (Intel Xeon).", "Together these used 2.4 vCPU-hours."]}}